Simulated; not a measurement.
{"formula": "Fe4Co3", "space_group": "I4/mmm", "property": "electric field gradients and quadrupole couplings", "method": {"name": "r²SCAN", "program": "dft", "known_error": "In our tests on 74 crystals, none a known magnet or with a U, 83 quadrupole couplings lay typically 10% from the measured ones, but small ones can be far off, and in four salts with nearly degenerate d orbitals Fe's Mössbauer splittings were mostly 1.6 to 3 times too large."}, "notes": ["The gradients are those of the magnetic state, whose order, uneven filling of the orbitals or slight distortion can give a site a gradient or an asymmetry that the structure's symmetry forbids. An NQR line leaves out the hyperfine field of that order, which would split it.", "The remaining notes are on the crystal's structure and ground state.", "r²SCAN puts the magnetic metals Cr, Fe and Co too low in energy beside many of their compounds, so one that has been made can seem unstable, most of all where that element is among its competing phases.", "r²SCAN can give a metal moments that are too large, or that the real one lacks, and can choose the wrong order."], "caution": "Some of these results are doubtful; see the notes after them.", "values": {"sites": null}, "structure": {"cell": {"a": 2.835, "c": 19.99}, "sites": [["Fe", "4e", 0, 0, 0.2874], ["Fe", "4e", 0, 0, 0.4289], ["Co", "2a", 0, 0, 0], ["Co", "4e", 0, 0, 0.142]], "relaxed_in": "r²SCAN", "starting_structure": "a calculated one from the Alexandria database"}, "ground_state": {"method": "r²SCAN", "program": "dft", "energy_above_hull_meV_per_atom": 7, "magnetic_order": "ferromagnetic"}, "notes_on_the_results": {"notes": ["The gradients are for atoms at rest. Vzz is the tensor's principal value of largest size, in 10²¹ V/m², and η its asymmetry. C_Q is the size of eQVzz/h, for ⁵⁹Co, which has spin 7/2 and Q = +420 mb (Stone, IAEA, INDC(NDS)-0833, 2021). A site's number counts its element's sites in the structure's order. None is given as a value, since a gradient at Co didn't settle.", "The gradient at Co1 didn't settle, since its Vzz of about +0.08 changes by 0.04 on a coarser mesh of k-points.", "At Co2, Vzz = +0.008 along c and η = 0, so ⁵⁹Co has C_Q = 0.085 MHz and its highest NQR line at 0.018 MHz. A coarser mesh of k-points changes it by 273%.", "By Löwdin's projections, Co2's d orbitals hold 7.77 electrons, and dxy + dx²−y² − (dxz + dyz)/2 − dz² is 0.00, with z along the axis of Vzz. These counts move charge from anions to cations, so they compare only between sites with like neighbours, and to about 0.03 electron. A positive imbalance makes Vzz more positive, but uneven p orbitals, which aren't counted, often outweigh it.", "Vzz at other sites: Fe1 +0.20, Fe2 +0.19.", "At another element's site that isn't called unsure, a coarser mesh of k-points may change the gradient by up to a quarter, or by 0.04 × 10²¹ V/m² where it is small."]}, "run_times": {"this_property": ["r²SCAN single point with electric field gradients, 2 runs (7 atoms, spin-polarised): 40 s (2,304 k-points) and 65 s (5,400 k-points) on 16 vCPUs (AMD EPYC).", "r²SCAN single point (7 atoms, 1,152 k-points, spin-polarised): 81 s on 4 vCPUs (AMD EPYC).", "Together these used 33 vCPU-minutes."]}}